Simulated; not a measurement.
{"step": "N• + H₂ → N–H + H", "site": "a dangling bond on N, backed by two Si and one Ga", "place": "1.5 Å into the amorphous Si₃N₄ from interface 1, the Ga face, (0001), of GaN under Si₃N₄", "stack": "Si₃N₄ on the polar faces of GaN", "series": ["the step X• + H₂ → X–H + H (X is the site's own atom), at the dangling bonds in a stack of Si₃N₄ on the polar faces of GaN", "X• + H₂ → X–H + H (X is the site's own atom), at the dangling bond that H156 leaves in a stack of Si₃N₄ on the polar faces of Al₀.₂₅Ga₀.₇₅N, and in stacks of the same bonding, by the channel's share of Al"], "model": "The clean cell has 292 atoms and is 11.5 × 11.5 Å in the plane. It repeats 12 Å of GaN and 11 Å of amorphous Si₃N₄, with no vacuum. In the plane the GaN has r²SCAN's lattice constant (a = 3.184 Å). The film is one small network of about 3.0 g/cm³, which stands in for the glass. 10% of its atoms are H, which its band edges and permittivity leave out. Interface 1 has 13 Ga–N bonds to the film. Interface 2 has seven N–Si bonds to the film, with three threefold N atoms left unbonded to it. Both faces' bonding was chosen by counting electrons, to fill every bond and to offset the crystal's polarisation. In r²SCAN the highest filled level, which lies mostly on N in the film, is 0.4 eV over the channel's valence edge. The cell has one twofold N atom, five fourfold N atoms and one fivefold Si atom. The cell is one of 48 networks that were annealed by switching bonds under a model of springs, with 21 H atoms on chosen sorts of site. The learned potential PET-MAD relaxed the lowest, and r²SCAN chose among eight for a low energy, a clean gap, a small field in the channel and a usual density. The cell was aged until 47 anneals and pushes with PET-MAD proposed nothing that r²SCAN put 0.01 eV lower. r²SCAN then relaxed its atoms and its period. A real interface has many local structures, and this is only one.", "method": "Plane-wave PAW DFT in our DFT code, with waves that fade out about a cutoff of 510 eV and end at 561, the one k-point (¼, ¼, ¼) and 0.01 eV of Gaussian smearing. A model of springs sketched routes for this step, with its possible partners and the sides from which they meet. A learned potential followed those, and proposed 2 routes. The meta-GGA r²SCAN took a single point at each one's top, and relaxed the ends of each, with all atoms free in a fixed lattice. It ran a climbing-image nudged elastic band of five inner images on 2 of them, and the one with about the lowest top is given, with a preference for the named bonds and for low ends. The screened hybrid HSE06 then relaxed that route's ends and band again. The values in the double range-separated hybrid HISS and the long-range corrected hybrid LC-ωPBE are single points on HSE06's structures. The values in r²SCAN+rVV10 and the GGA RPBE are single points on r²SCAN's structures. The periodic images of each stage's fitted dipole are removed by this study's own model of layered dielectrics. Every functional's start, top and end were solved with a search for lower electronic states. This is one step at one site of one model, and another mechanism can be lower. The energies have no vibrations, tunnelling or temperature.", "known_errors": "Against 10 measured activation energies of H₂'s reaction with dangling bonds and of the H's loss, with zero-point terms, HSE06 was 0.35 eV off on average (16% of their size). That missed our marks, but beat predicting no change between like cases. The others' mean misses were: HISS 0.36 eV (17%), r²SCAN 0.39 eV (18%). At the Si and Ge of a channel, its barriers counted from H₂ in the gas were on average 0.33 eV too low (21%), and its energies to free an H atom 0.48 eV too high (18%). Some of the measured barriers count from H₂ dissolved in the oxide, which could move that first error by 0.1 eV (6%) either way. Those are all in Si, SiGe, SiC or SiO₂, and no other material's, passivant's or step's energy was checked. In 162 cases drawn at random, a wider search from another seed found a top over 0.1 eV lower in r²SCAN for 11, by up to 1.05 eV (65% of its barrier). In 124 cases, VASP's r²SCAN barrier on the same structures differed by 0.01 eV on average (0.9%). A site alone was relaxed once from the clean stack's structure, with no search for lower forms. ", "notes": ["In HSE06 the step between the relaxed ends differs from its name, as H160–Si201 also breaks.", "In HSE06 and r²SCAN the H that is given off ends bonded to H159, and not as a free atom.", "The two paths differ in whether H160–Si201 changes, so some of the functionals' spread may come from that.", "In HSE06, HISS, LC-ωPBE, r²SCAN, r²SCAN+rVV10 and RPBE the start has spin or a change of bonds elsewhere in the stack. Its energy then depends on this thin cell, so no barrier or reaction energy uses it.", "In HSE06, HISS and LC-ωPBE the top has spin or a change of bonds elsewhere in the stack. Its energy then depends on this thin cell, so no barrier or reaction energy uses it."], "conventions": "The reaction energy is the end's less the start's. Each is this route's own local minimum, with the reactants or the products side by side, and their lowest form can lie well under it. Atoms keep their numbers in the clean stack, but for added ones and the site's own H, which follow those, and z runs across the layers. Each near atom is given in one periodic image, so a bond may cross the cell's edge. An IAO charge is an atom's charge in our DFT code's intrinsic atomic orbitals.", "bonds_in_HSE06": {"broken": ["Ga136–H159", "H160–Si201", "H293–H294"], "formed": ["N155–H293", "H159–H294"]}, "reverse_barrier_eV": {"r²SCAN": 1.84, "r²SCAN+rVV10": 1.84, "RPBE": 1.8}, "paths": {"HSE06": {"distance_along_it_angstrom": [0.0, 0.74, 1.52, 2.57, 3.32, 4.31, 5.24], "uncorrected_energy_eV": [0.0, 0.12, 0.6, -0.47, -0.58, -0.94, -1.26], "lengths_angstrom": {"Ga136–H159": [1.55, 1.55, 1.55, 1.54, 1.56, 1.69, 2.09], "N155–H293": [2.36, 1.99, 1.38, 1.02, 1.04, 1.04, 1.04], "H159–H294": [1.76, 2.17, 2.34, 2.37, 2.25, 1.12, 0.77], "H160–Si201": [1.78, 1.78, 1.76, 1.68, 2.04, 2.18, 2.11], "H293–H294": [0.75, 0.76, 0.94, 1.86, 2.03, 2.27, 1.98]}}, "r²SCAN": {"distance_along_it_angstrom": [0.0, 0.44, 0.87, 1.46, 2.14, 2.84, 3.55], "uncorrected_energy_eV": [0.0, 0.08, 0.23, 0.74, -0.32, -0.97, -1.09], "lengths_angstrom": {"Ga136–H159": [1.54, 1.54, 1.54, 1.62, 1.72, 1.86, 2.05], "N155–H293": [2.35, 2.14, 2.0, 1.63, 1.04, 1.04, 1.04], "H159–H294": [1.78, 1.79, 1.72, 1.33, 0.92, 0.81, 0.78], "H293–H294": [0.75, 0.75, 0.75, 0.85, 1.57, 2.0, 1.99]}}}, "hydrogen's_vibrations_in_r²SCAN": {"moving_atoms_with_all_others_held": ["H159", "H293", "H294"], "harmonic_modes_per_cm": {"start": [383, 452, 534, 660, 761, 810, 888, 2069, 4196], "top": ["683i", 394, 543, 714, 745, 975, 1121, 1600, 2540], "end": [393, 589, 658, 759, 862, 1069, 1132, 2916, 3646]}, "zero_point_energy_to_add_eV": {"barrier": {"H": -0.131, "D": -0.093}, "reverse_barrier": {"H": -0.21, "D": -0.149}, "reaction_energy": {"H": 0.079, "D": 0.056}}}, "rates": {"about": "Estimates as (kT/h) exp(−barrier/kT), with any zero-point term above, and with no entropy or tunnelling. They are for atoms that already lie as at that end, so the supply of a reactant isn't in them. A barrier under 0.15 eV has none, nor has a path with no top between its ends, or an end that is held or that lies over a dip. The isotope ratio is from the harmonic partition functions of the modes above. An error of 0.1 eV is a factor of 18 at 125 °C, and of 6 at 400 °C.", "reverse at 125 °C": {"log10_per_second": {"r²SCAN": -7.7, "r²SCAN+rVV10": -7.7, "RPBE": -7.2}, "spread_in_decades": 0.5, "rate_over_that_with_D_for_every_moving_H": 6.3}, "reverse at 400 °C": {"log10_per_second": {"r²SCAN": 0.9, "r²SCAN+rVV10": 0.9, "RPBE": 1.2}, "spread_in_decades": 0.3, "rate_over_that_with_D_for_every_moving_H": 3.1}}, "electrons_in_HSE06": {"gap of GaN, eV": 3.21, "start": {"iao_charges": {"H293": 0.08, "H294": 0.01, "N155": -1.03}, "hirshfeld_spins": {"N278": 0.48, "N272": 0.33}}, "top": {"iao_charges": {"H293": 0.23, "H294": -0.19, "N155": -1.05}, "hirshfeld_spins": {"N278": 0.46, "N272": 0.34}}, "end": {"iao_charges": {"H293": 0.31, "H294": -0.01, "N155": -0.92}, "hirshfeld_spins": {"Ga136": 0.41, "N122": 0.07}, "localised orbitals over the valence edge of GaN": [{"eV": 1.9, "spin": "up", "filling": 1.0, "largest_shares": {"Ga136": 0.3, "H159": 0.11, "H186": 0.1, "N122": 0.08}}]}}, "ends_in_HSE06": {"start": [{"atom": "H293", "bonds_angstrom": {"H294": 0.753}}, {"atom": "H294", "bonds_angstrom": {"H293": 0.753}}, {"atom": "N155", "bonds_angstrom": {"Si215": 1.72, "Si231": 1.756, "Ga150": 2.009}, "bond_angles_degrees": [89.1, 129.6, 129.8]}], "end": [{"atom": "H293", "bonds_angstrom": {"N155": 1.04}}, {"atom": "H294", "bonds_angstrom": {"H159": 0.774}}, {"atom": "N155", "bonds_angstrom": {"H293": 1.04, "Si215": 1.775, "Si231": 1.888, "Ga150": 2.238}, "bond_angles_degrees": [84.6, 102.5, 106.9, 110.5, 124.5, 126.5]}]}, "near_atoms_in_HSE06_angstrom": {"start": {"H294": [0.57, 0.57, 0.11], "H293": [0.19, -0.03, 0.36], "Ga150": [-1.43, 0.1, -1.31], "N155": [-2.08, 0.6, 0.52], "H159": [0.78, 2.32, 0.08], "Ga142": [1.84, -0.82, -1.24], "N135": [0.0, -1.18, -1.96], "N242": [0.13, -0.37, 2.49], "Si229": [1.81, -0.37, 2.03], "Ga136": [0.85, 2.32, -1.47], "N240": [2.52, -1.14, 0.74], "N129": [-0.91, 1.8, -2.13], "N121": [2.22, 0.99, -1.97], "N291": [1.95, 1.32, 2.24], "Si194": [0.31, 1.28, 3.0], "Si231": [-2.12, 2.17, 1.31], "H186": [0.92, 3.2, 1.2], "N280": [-0.94, 2.34, 2.6], "Si215": [-3.56, 0.2, 1.31], "N266": [-2.05, 3.51, 0.26], "H160": [4.4, 1.74, 0.25], "N278": [-3.81, 1.88, 1.91], "N272": [-4.88, 0.63, 0.29], "Si201": [-5.62, 1.86, 1.27]}, "top, those over 0.1 Å from the start": {"H294": [0.0, 0.0, 0.0], "H293": [-0.8, 0.17, 0.47], "Ga150": [-1.29, 0.04, -1.43], "N155": [-2.08, 0.64, 0.67], "H159": [0.76, 2.21, 0.12], "N135": [0.05, -1.26, -2.08], "Si231": [-2.17, 2.24, 1.39]}, "end, those over 0.1 Å from the start": {"H294": [0.38, 0.24, 0.2], "H293": [-1.29, 0.03, 1.25], "Ga150": [-1.41, 0.07, -1.41], "N155": [-2.01, 0.54, 0.7], "H159": [0.6, 0.98, 0.14], "Si231": [-2.18, 2.25, 1.47], "Si215": [-3.62, 0.25, 1.37], "H160": [4.27, 1.68, 0.19], "N278": [-3.77, 1.92, 2.03], "Si201": [-5.43, 1.87, 1.31]}}, "other_routes_in_r²SCAN": ["Its top lies 1.15 eV under the given one's, and in it H293–H294 doesn't change as named."], "run_times": ["r²SCAN relaxation in our DFT code (292 atoms): 60 s on 16 vCPUs (AMD EPYC).", "r²SCAN single point with a search for lower states in our DFT code, 5 runs (291 to 293 atoms): 124 to 494 s each on 16 vCPUs (AMD EPYC, Intel Xeon).", "sketches of the reaction's routes from a model of springs: 5 s on 2 vCPUs (AMD EPYC).", "searches for saddles and their ends with a learned potential, and not DFT (293 atoms): 75 s on one shared H100.", "r²SCAN single point in our DFT code, 2 runs (293 atoms): 115 to 138 s each on 16 vCPUs (Intel Xeon).", "r²SCAN relaxation of a reaction's end in our DFT code, 6 runs (291 to 293 atoms): 267 to 868 s each on 16 vCPUs (AMD EPYC, Intel Xeon).", "r²SCAN elastic band in our DFT code, 2 runs (293 atoms): 1,375 to 1,767 s each on 32 vCPUs (AMD EPYC).", "HSE06 relaxation in our DFT code (292 atoms): 520 s on 16 vCPUs (AMD EPYC).", "HSE06 single point with a search for lower states in our DFT code (292 atoms): 599 s on 32 vCPUs (AMD EPYC).", "HSE06 relaxation of a reaction's end in our DFT code, 3 runs (291 to 293 atoms): 25 to 37 s each on one H200.", "HSE06 elastic band in our DFT code (293 atoms): 413 s on one H200.", "HSE06 single point with a search for lower states in our DFT code, 4 runs (291 to 293 atoms): 39 to 50 s each on one H200.", "HISS single point with a search for lower states in our DFT code, 4 runs (291 to 293 atoms): 51 to 58 s each on one H200.", "HISS single point with a search for lower states in our DFT code (292 atoms): 620 s on 32 vCPUs (AMD EPYC).", "RPBE single point with a search for lower states in our DFT code, 5 runs (291 to 293 atoms): 113 to 1,206 s each on 16 vCPUs (AMD EPYC, Intel Xeon).", "r²SCAN+rVV10 single point with a search for lower states in our DFT code, 5 runs (291 to 293 atoms): 159 to 473 s each on 16 vCPUs (AMD EPYC).", "LC-ωPBE single point with a search for lower states in our DFT code, 5 runs (291 to 293 atoms): 76 to 96 s each on one H200.", "r²SCAN displacements of hydrogen in our DFT code, 3 runs (293 atoms): 895 to 1,032 s each on 16 vCPUs (AMD EPYC)."]}